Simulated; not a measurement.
{"formula": "V2NiRh9", "space_group": "P4/mmm", "property": "electric field gradients and quadrupole couplings", "method": {"name": "r²SCAN", "program": "our DFT code", "known_error": "In our tests on 74 crystals, none a known magnet or with a U, 83 quadrupole couplings lay typically 10% from the measured ones, but small ones can be far off, and in four salts with nearly degenerate d orbitals Fe's Mössbauer splittings were mostly 1.6 to 3 times too large."}, "notes": ["The gradients are for atoms at rest. Vzz is the tensor's principal value of largest size. A coupling is the size of eQVzz/h, for the isotope's tabulated quadrupole moment Q (Stone, IAEA, INDC(NDS)-0833, 2021). A site's number counts its element's sites in the structure's order.", "The gradient at Ni is less sure than the known error says. In our repeats of gradients over 0.3 × 10²¹ V/m² that passed our other checks, our DFT code's and VASP's sizes differed by over a quarter at 17 of 48 sites of Ni and 12 of 44 of Ir, against 4% of all others.", "The remaining notes are on the crystal's structure and ground state.", "r²SCAN can give a metal moments that are too large, or that the real one lacks, and can choose the wrong order."], "caution": "Some of these results are doubtful; see the notes after them.", "values": {"sites": {"V": {"Vzz_1e21_V_per_m2": -0.25, "asymmetry": 0.05, "Vzz_axis": "along c", "isotope": "51V", "quadrupole_coupling_size_MHz": 0.314, "highest_NQR_line_MHz": 0.067}, "Ni": {"Vzz_1e21_V_per_m2": -2.03, "asymmetry": 0.26, "isotope": "61Ni", "quadrupole_coupling_size_MHz": 7.93, "highest_NQR_line_MHz": 4.01}, "Rh1": {"Vzz_1e21_V_per_m2": 0.18, "asymmetry": 0.34}, "Rh2": {"Vzz_1e21_V_per_m2": -2.83, "asymmetry": 0.44}, "Rh3": {"Vzz_1e21_V_per_m2": -3.42, "asymmetry": 0.0}, "Rh4": {"Vzz_1e21_V_per_m2": -1.87, "asymmetry": 0.28}}}, "structure": {"cell": {"a": 3.766, "c": 11.267}, "sites": [["V", "2g", 0, 0, 0.3282], ["Ni", "1a", 0, 0, 0], ["Rh", "1c", 0.5, 0.5, 0], ["Rh", "2e", 0, 0.5, 0.5], ["Rh", "2h", 0.5, 0.5, 0.3339], ["Rh", "4i", 0, 0.5, 0.1685]], "relaxed_in": "r²SCAN", "starting_structure": "a calculated one from the Alexandria database"}, "ground_state": {"method": "r²SCAN", "program": "our DFT code", "energy_above_hull_meV_per_atom": 19, "magnetic_order": "antiferromagnetic"}, "notes_on_the_results": {"notes": ["By Löwdin's projections, V's d orbitals hold 3.78 electrons, and dxy + dx²−y² − (dxz + dyz)/2 − dz² is −0.01, with z along the axis of Vzz. These counts move charge from anions to cations, so they compare only between sites with like neighbours, and to about 0.03 electron. A positive imbalance makes Vzz more positive, but uneven p orbitals, which aren't counted, often outweigh it.", "At Ni, Rh1, Rh2, Rh3 and Rh4, a coarser mesh of k-points may change the gradient by up to a quarter, or by 0.04 × 10²¹ V/m² where it is small.", "The gradients are those of the magnetic state, whose order, uneven filling of the orbitals or slight distortion can give a site a gradient or an asymmetry that the structure's symmetry forbids. Where it makes a site's atoms differ, the largest is given. Vzz runs from −1.87 to −1.79 at Rh4. An NQR line leaves out the hyperfine field of that order, which would split it."]}, "run_times": {"this_property": ["Our DFT code, r²SCAN single point with electric field gradients, 2 runs (24 atoms, spin-polarised): 97 s (320 k-points) and 3.2 min (576 k-points) on 16 vCPUs (Intel Xeon).", "Our DFT code, r²SCAN single point (24 atoms, 400 k-points, spin-polarised): 2.7 min on 16 vCPUs (AMD EPYC).", "Together these used 2.0 vCPU-hours."]}}